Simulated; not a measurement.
{"formula": "Ca2Pt7Al12", "space_group": "P-6", "property": "electric field gradients and quadrupole couplings", "method": {"name": "r²SCAN", "program": "dft", "known_error": "These runs use's own PAW data, which differ from the ground state's."}, "notes": ["The gradients are for atoms at rest. Vzz is the tensor's principal value of largest size. A coupling is the size of eQVzz/h, for the isotope's tabulated quadrupole moment Q (Stone, IAEA, INDC(NDS)-0833, 2021). A site's number counts its element's sites in the structure's order.", "Spin–orbit coupling is left out, which can move the gradients at and beside Pt. In our tests it moved some heavy elements' by next to nothing, and Bi's in Bi₂Se₃ by over half."], "caution": "Some of these results are doubtful; see the notes after them.", "values": {"sites": {"Ca1": {"Vzz_1e21_V_per_m2": -1.4, "asymmetry": 0.0, "isotope": "43Ca", "quadrupole_coupling_size_MHz": 1.38, "highest_NQR_line_MHz": 0.296}, "Ca2": {"Vzz_1e21_V_per_m2": -1.4, "asymmetry": 0.0, "isotope": "43Ca", "quadrupole_coupling_size_MHz": 1.38, "highest_NQR_line_MHz": 0.295}, "Pt1": {"Vzz_1e21_V_per_m2": -3.17, "asymmetry": 0.0, "Vzz_axis": "along c"}, "Pt2": {"Vzz_1e21_V_per_m2": -13.0, "asymmetry": 0.89, "Vzz_axis": "at right angles to c"}, "Pt3": {"Vzz_1e21_V_per_m2": 28.0, "asymmetry": 0.63, "Vzz_axis": "at right angles to c"}, "Al1": {"Vzz_1e21_V_per_m2": 0.68, "asymmetry": 0.96, "isotope": "27Al", "quadrupole_coupling_size_MHz": 2.41, "highest_NQR_line_MHz": 0.643}, "Al2": {"Vzz_1e21_V_per_m2": 2.06, "asymmetry": 0.45, "isotope": "27Al", "quadrupole_coupling_size_MHz": 7.31, "highest_NQR_line_MHz": 2.11}, "Al3": {"Vzz_1e21_V_per_m2": -1.64, "asymmetry": 0.48, "isotope": "27Al", "quadrupole_coupling_size_MHz": 5.8, "highest_NQR_line_MHz": 1.67}, "Al4": {"Vzz_1e21_V_per_m2": -1.43, "asymmetry": 0.94, "isotope": "27Al", "quadrupole_coupling_size_MHz": 5.07, "highest_NQR_line_MHz": 1.35}}}, "structure": {"cell": {"a": 9.948, "c": 4.131}, "sites": [["Ca", "1a", 0, 0, 0], ["Ca", "1d", "1/3", "2/3", 0.5], ["Pt", "1e", "2/3", "1/3", 0], ["Pt", "3j", 0.0281, 0.452, 0], ["Pt", "3k", 0.2461, 0.2333, 0.5], ["Al", "3j", 0.143, 0.7537, 0], ["Al", "3j", 0.376, 0.2006, 0], ["Al", "3k", 0.0211, 0.2814, 0.5], ["Al", "3k", 0.5371, 0.415, 0.5]], "relaxed_in": "r²SCAN", "starting_structure": "a calculated one from the Alexandria database"}, "ground_state": {"method": "r²SCAN", "program": "dft", "energy_above_hull_meV_per_atom": 14, "magnetic_order": "none"}, "notes_on_the_results": {"notes": ["At Pt1, a coarser mesh of k-points changes the gradient by 13%.", "By Löwdin's projections in the DFT code, Pt1's d orbitals hold 9.03 electrons, and dxy + dx²−y² − (dxz + dyz)/2 − dz² is −0.05, with z along the axis of Vzz; Pt2's d orbitals hold 9.04 electrons, and dxy + dx²−y² − (dxz + dyz)/2 − dz² is −0.01, with z along the axis of Vzz; Pt3's d orbitals hold 9.05 electrons, and dxy + dx²−y² − (dxz + dyz)/2 − dz² is −0.11, with z along the axis of Vzz. These counts move charge from anions to cations, so they compare only between sites with like neighbours, and to about 0.03 electron. A positive imbalance makes Vzz more positive, but uneven p orbitals, which aren't counted, often outweigh it.", "The gradient at Pt1, Pt2 and Pt3 is what is left of large parts that cancel.", "At Ca1, Ca2, Al1, Al2, Al3 and Al4, a coarser mesh of k-points may change the gradient by up to a quarter, or by 0.04 × 10²¹ V/m² where it is small.", "We haven't compared a gradient at Pt1, Pt2 and Pt3 with measurement, so the known error doesn't cover it.", "Where the asymmetry is near 1, Vzz's sign and axis say little."]}, "run_times": {"this_property": ["r²SCAN single point with electric field gradients (21 atoms, 784 k-points): 1.7 min on 4 vCPUs (Intel Xeon).", "r²SCAN single point with electric field gradients on a coarser k-mesh as a check (21 atoms, 300 k-points): 30 s on 4 vCPUs (Intel Xeon).", "r²SCAN single point (21 atoms, 300 k-points): 17 s on 16 vCPUs (AMD EPYC).", "Together these used 13 vCPU-minutes."]}}